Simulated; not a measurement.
{"formula": "Zr2Pt3CuSi4", "space_group": "P-4m2", "property": "Bader charges", "method": {"name": "r²SCAN, with Bader's analysis of the density", "program": "our DFT code", "known_error": "In our tests on over 100 crystals, our DFT code's and VASP's mean charges of an element differed by 0.01 e in the median, and by about 0.3 e at most, in perchlorates, where our DFT code's match a calculation with all the electrons."}, "notes": ["Sites are numbered by element in the order of the structure's list, and are given only where an element's atoms differ by 0.05 e or more.", "A Bader charge is not an oxidation state: in a salt it's usually smaller, and in an alloy it also counts how the atoms share the space.", "Our own script averages the atoms' charges, and gives any maximum of the density on a bond between two like atoms of a non-metal or metalloid to those atoms.", "Electrons between the atoms, as in an electride, count as an atom's unless the density has a maximum there.", "The values leave out spin–orbit coupling."], "values": {"mean_charges_e": {"Zr": 1.74, "Pt": -2.18, "Cu": -0.11, "Si": 0.79}, "charges_of_unlike_sites_e": {"Pt1": -1.77, "Pt2": -2.38, "Si1": 1.24, "Si2": 1.23, "Si3": 0.35}, "mean_basin_volumes_Å3": {"Zr": 14.2, "Pt": 23.7, "Cu": 11.9, "Si": 11.6}}, "structure": {"cell": {"a": 3.851, "c": 10.625}, "sites": [["Zr", "2g", 0, 0.5, 0.2255], ["Pt", "1a", 0, 0, 0], ["Pt", "2g", 0, 0.5, 0.6396], ["Cu", "1b", 0.5, 0.5, 0], ["Si", "1c", 0.5, 0.5, 0.5], ["Si", "1d", 0, 0, 0.5], ["Si", "2g", 0, 0.5, 0.8623]], "relaxed_in": "r²SCAN", "starting_structure": "a calculated one from the Alexandria database"}, "ground_state": {"method": "r²SCAN", "program": "our DFT code", "energy_above_hull_meV_per_atom": 9, "magnetic_order": "none"}, "run_times": {"this_property": ["Our DFT code, r²SCAN single point with Bader charges (10 atoms, 588 k-points): 48 s on 4 vCPUs (AMD EPYC)."]}}